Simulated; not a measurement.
{"subject": "A step of wet etching: the Si–N bond of Si(NH₂)₃–NH₂, attacked in water by H₃PO₄ with H₃O⁺, with 3 further water molecules", "context": "The cluster is a free molecule that stands for one site of silicon nitride, with no lattice to hold it. The etchant is met in hot phosphoric acid. Clusters and etchants are crossed systematically, so this needn't be a workable etch, and one step's rate isn't a film's etch rate.", "cluster_smiles": "N[Si:1](N)(N)[NH2:2]", "etchant_smiles": "[OH:3]P(O)(O)=O.[OH3+]", "numbered_atoms": "1 is the centre, 2 leaves it, and 3 or an atom like it attacks. Protons on N, O, S and halogens are free to move, so the names are of the starting forms.", "total_charge": 1, "method": {"search": "A learned potential (OrbMol-v2), with a correction for the solvent that we fitted to DFT, searched at random for the complexes, intermediates and saddles, with protons passing directly or by way of the other molecules. It kept only paths on which the named etchant breaks the named bond, though a water may bind the centre too, and which leave the cluster's other bonds whole. So an attack by another of the molecules, on another bond or on a capping group may be faster. Most of that search ran on a quicker network that we taught to copy the potential, which then refined the lowest. All structures are closed shells, so no path by way of radicals, or of the solid's own electrons and holes, was searched.", "structures_and_vibrations": "B3LYP-D4 in PySCF, in a C-PCM continuum of water with SMD's radii (but at least 2 Å for metals), then converged the lowest candidates, followed each saddle downhill to both its ends by relaxations in short steps, and gave the vibrations, by differences of its forces. Its basis is def2-SVP on H to F, and def2-TZVP on heavier atoms without the main groups' f functions, with diffuse functions on N, chalcogens and halogens. Every structure, vibration and energy here is from DFT or beyond. ", "energies": "Final energies are single points by PySCF, in the def2-TZVPD basis with density fitting, in SMD's continuum of water at 25 °C, with SMD18's radii for Br and I and at least 2 Å for each metal. Elements past Kr have def2's scalar-relativistic core potentials, and there is no other relativity, no spin–orbit coupling and no counterpoise correction. The second continuum is C-PCM, with 1.2 times the van der Waals radii (1.32 Å for H, and at least 2.4 Å for metals) and no surface tensions. The values in a vacuum are on the same structures. There most ions with two or more negative charges don't bind their last electrons, which only the basis holds in. CCSD(T) is a composite estimate of its basis limit in a vacuum, with ωB97M-V's solvation energy added: Hartree–Fock in quadruple zeta, MP2's correlation extrapolated from triple and quadruple zeta (both by PySCF), and Psi4's DLPNO-CCSD(T) less its local MP2 in triple zeta, with its normal cut-offs, but for a tight one on pairs and looser ones on triples. The bases are jun-cc-pV(n+d)Z for H, B to F and Al to Cl, cc-pwCVnZ for the d block, and aug-cc-pwCVnZ less its highest diffuse shell for the heavier p block, with core potentials from Cu on. The d block's outer cores and the heavier p block's d shells are correlated, and other cores are frozen. On 14 small reactions of ours, the local approximation was 0.014 eV (0.6% of their mean size) from canonical CCSD(T) on average, and at most 0.04 eV (3%), and bound every complex a little too weakly.", "charges_and_bond_orders": "Charges, Wiberg's bond orders (both in intrinsic atomic orbitals) and frontier levels are ωB97M-V's in SMD. Atoms are numbered by their lines in that point's own structure, and angles are in degrees.", "free_energies": "A free energy adds to each method's energy the zero-point and thermal terms of a rigid rotor and harmonic oscillator, with Grimme's free-rotor entropy for soft modes, at 1 mol/L. Each state is the lowest arrangement that was found for it, with no symmetry number or entropy of conformers, so values are for one bond. Changes of conformer and of hydrogen bonds, the moves of protons away from an intermediate's centre or within the reactants' and products' complexes, and a metal's uptake of water are all taken to be fast.", "barriers_and_rates": "The barrier is the largest rise in free energy along the path, from the separate reactants, their complex, or any intermediate that is reached before that rise's top. B3LYP-D4, with estimated thermal terms, judges which minima off the path are so reached. But where such a minimum seemed deep enough to raise the barrier, and its way in lay within about 30 kJ/mol of that top, ωB97M-V at 25 °C settles it for all methods. Every method's barrier is along the path that is lowest by ωB97M-V, which needn't be its own lowest. Rates are Eyring's, with no tunnelling or recrossing. The continuum is that of pure water at 25 °C at every temperature, which is a rough stand-in for a hot or concentrated bath, and its own entropy is counted in the energy. Bringing molecules together costs a gas's entropy here, so a barrier from the separate reactants probably grows too fast with temperature, by roughly 15 kJ/mol in 100 K, and these rates give no reliable activation energy."}, "known_errors": "These calculations missed their check against measurements, in every method. On 31 measured rates of molecules in water, ωB97M-V's barriers are 13 kJ/mol (17%) off on average, which is over a hundredfold in rate. It orders 49 of 53 clearly different pairs of molecules' rates rightly, but its differences are about as far off as the measured ones are large. Against 19 etch rates of Si, Ge and their compounds, each taken as one site's barrier, it's 27 kJ/mol (30%) off, and orders only 16 of 21 clear pairs rightly, so it doesn't predict selectivities. Its 22 activation energies are 30 kJ/mol (51%) too low on average. No molecule tested an oxidation, fluoride's attack on Si, or any bond of Si or Ge but Si–O, and nothing tested HfO₂, ZrO₂, a low-k film or any III–V compound but AlN. For Si–N bonds, ωB97M-V's barriers are 38 kJ/mol (40%) too low on average against six etch rates of silicon nitride, and they wrongly make it faster than silica in dilute HF. In our own tests, three new searches in place of the one, with an earlier and less thorough way of following them up, moved 102 barriers by 4 kJ/mol (6%) on average, 13 of them by over 10, and by at most 26. Converging and vibrating the structures again in a triple-zeta basis on every atom moved 21 smaller cases' barriers by 1.2 kJ/mol (1.4%) on average, and by at most 4. The forces leave out the grid's response. Adding it, on a finer grid, moved 34 structures' free energies by 0.3 kJ/mol on average (0.4% of a typical barrier), and by at most 3.", "separate_reactants": {"about": "The zero of every level is the cluster alone at 1 mol/L, and the etchant together with its waters at 1 mol/L, each in the continuum. That leaves out the coming together of H₃PO₄ and H₃O⁺ from a dilute bath, whose free energy is +10 kJ/mol by ωB97M-V at 1 mol/L, from three waters round each. The etchant's waters are arranged as in a further search, for forms with fewer hydrogen bonds, whose softer vibrations lower the free energy. ", "cluster": {"centre": "Si2", "centre's_charge": 1.73, "centre's_neighbours": [{"atoms": "Si2–N5", "group": "NH₂, which leaves", "length_ang": 1.724, "bond_order": 0.8, "charge": -1.06, "hydrogen_bonds_accepted": 0}, {"atoms": "Si2–N1", "group": "NH₂", "length_ang": 1.724, "bond_order": 0.8, "charge": -1.06, "hydrogen_bonds_accepted": 0, "angle_from_the_leaving_atom": 103}, {"atoms": "Si2–N3", "group": "NH₂", "length_ang": 1.724, "bond_order": 0.8, "charge": -1.06, "hydrogen_bonds_accepted": 0, "angle_from_the_leaving_atom": 103}, {"atoms": "Si2–N4", "group": "NH₂", "length_ang": 1.724, "bond_order": 0.8, "charge": -1.06, "hydrogen_bonds_accepted": 0, "angle_from_the_leaving_atom": 123}], "highest_filled_eV": -9.204, "lowest_empty_eV": 0.841}, "etchant_with_its_waters": {"molecules": "H₄PO₄⁺ + 4 H₂O", "highest_filled_eV": -12.009, "imaginary_modes_counted_as_real_per_cm": ["22i"]}}, "mechanism": "associative: the centre takes a new group, and the bond breaks afterwards", "lowest_path_found": [{"point": "the reactants' complex", "molecules": "SiH₁₀N₄²⁺ + H₂PO₄⁻ + 4 H₂O", "free_energy_at_25_C_kJ_per_mol": {"ωB97M-V": -39.5, "PBE0-D3(BJ)": -53.8, "r²SCAN-D4": -48.8, "LC-ωPBE-D3(BJ)": -43.9, "ωB97M-V in C-PCM": -33.8}, "energy_without_thermal_terms_by_ωB97M-V_kJ_per_mol": -139.0, "centre": "Si2", "centre's_charge": 1.81, "centre's_neighbours": [{"atoms": "Si2–N5", "group": "NH₃, which leaves", "length_ang": 1.813, "bond_order": 0.59, "charge": -0.82, "hydrogen_bonds_accepted": 0}, {"atoms": "Si2–N1", "group": "NH₃", "length_ang": 1.804, "bond_order": 0.6, "charge": -0.83, "hydrogen_bonds_accepted": 0, "angle_from_the_leaving_atom": 99}, {"atoms": "Si2–N3", "group": "NH₂", "length_ang": 1.671, "bond_order": 0.94, "charge": -1.04, "hydrogen_bonds_accepted": 0, "angle_from_the_leaving_atom": 116}, {"atoms": "Si2–N4", "group": "NH₂", "length_ang": 1.671, "bond_order": 0.94, "charge": -1.04, "hydrogen_bonds_accepted": 0, "angle_from_the_leaving_atom": 105}]}, {"point": "saddle 1", "what": "Between the two ends of its descents, Si2–O12 forms.", "unstable_mode_per_cm": "110i", "that_mode_mostly_changes": ["Si2–O12"], "free_energy_at_25_C_kJ_per_mol": {"ωB97M-V": -31.5, "PBE0-D3(BJ)": -37.2, "r²SCAN-D4": -34.3, "LC-ωPBE-D3(BJ)": -33.9, "ωB97M-V in C-PCM": -22.5}, "energy_without_thermal_terms_by_ωB97M-V_kJ_per_mol": -115.6, "centre": "Si2", "centre's_charge": 1.8, "centre's_neighbours": [{"atoms": "Si2–N5", "group": "NH₃, which leaves", "length_ang": 1.827, "bond_order": 0.57, "charge": -0.8, "hydrogen_bonds_accepted": 0}, {"atoms": "Si2–N1", "group": "NH₃", "length_ang": 1.813, "bond_order": 0.61, "charge": -0.81, "hydrogen_bonds_accepted": 0, "angle_from_the_leaving_atom": 100}, {"atoms": "Si2–N3", "group": "NH₂", "length_ang": 1.672, "bond_order": 0.94, "charge": -1.03, "hydrogen_bonds_accepted": 0, "angle_from_the_leaving_atom": 111}, {"atoms": "Si2–N4", "group": "NH₂", "length_ang": 1.671, "bond_order": 0.91, "charge": -1.05, "hydrogen_bonds_accepted": 0, "angle_from_the_leaving_atom": 110}, {"atoms": "Si2–O12", "group": "OH₂", "length_ang": 2.991, "bond_order": 0.04, "charge": -0.79, "hydrogen_bonds_accepted": 0, "angle_from_the_leaving_atom": 70}], "other_imaginary_modes_counted_as_real_per_cm": ["36i"]}, {"point": "intermediate 1", "what": "an adduct", "molecules": "SiH₁₂N₄O²⁺ + H₂PO₄⁻ + 3 H₂O", "free_energy_at_25_C_kJ_per_mol": {"ωB97M-V": -55.3, "PBE0-D3(BJ)": -65.6, "r²SCAN-D4": -65.4, "LC-ωPBE-D3(BJ)": -63.9, "ωB97M-V in C-PCM": -34.9}, "energy_without_thermal_terms_by_ωB97M-V_kJ_per_mol": -161.5, "note": "It's the same molecule as intermediate 2, but for its conformer and any protons away from the centre, with a like group named as the one that leaves. So no saddle need be crossed between them.", "centre": "Si2", "centre's_charge": 1.74, "centre's_neighbours": [{"atoms": "Si2–N5", "group": "NH₃, which leaves", "length_ang": 1.941, "bond_order": 0.48, "charge": -0.78, "hydrogen_bonds_accepted": 0}, {"atoms": "Si2–N1", "group": "NH₂", "length_ang": 1.738, "bond_order": 0.78, "charge": -0.99, "hydrogen_bonds_accepted": 1, "angle_from_the_leaving_atom": 91}, {"atoms": "Si2–N3", "group": "NH₃", "length_ang": 1.868, "bond_order": 0.54, "charge": -0.79, "hydrogen_bonds_accepted": 0, "angle_from_the_leaving_atom": 88}, {"atoms": "Si2–N4", "group": "NH₂", "length_ang": 1.695, "bond_order": 0.9, "charge": -1.02, "hydrogen_bonds_accepted": 0, "angle_from_the_leaving_atom": 91}, {"atoms": "Si2–O12", "group": "OH₂", "length_ang": 1.844, "bond_order": 0.46, "charge": -0.72, "hydrogen_bonds_accepted": 0, "angle_from_the_leaving_atom": 177}]}, {"point": "intermediate 2", "what": "an adduct", "molecules": "SiH₁₂N₄O²⁺ + H₂PO₄⁻ + 3 H₂O", "free_energy_at_25_C_kJ_per_mol": {"ωB97M-V": -59.1, "PBE0-D3(BJ)": -68.0, "r²SCAN-D4": -67.9, "LC-ωPBE-D3(BJ)": -67.1, "ωB97M-V in C-PCM": -39.0}, "energy_without_thermal_terms_by_ωB97M-V_kJ_per_mol": -163.1, "note": "It's the same molecule as intermediate 1, but for its conformer and any protons away from the centre, with a like group named as the one that leaves. So no saddle need be crossed between them.", "centre": "Si2", "centre's_charge": 1.74, "centre's_neighbours": [{"atoms": "Si2–N5", "group": "NH₂, which leaves", "length_ang": 1.735, "bond_order": 0.79, "charge": -1.0, "hydrogen_bonds_accepted": 1}, {"atoms": "Si2–N1", "group": "NH₃", "length_ang": 1.964, "bond_order": 0.46, "charge": -0.77, "hydrogen_bonds_accepted": 0, "angle_from_the_leaving_atom": 90}, {"atoms": "Si2–N3", "group": "NH₃", "length_ang": 1.856, "bond_order": 0.55, "charge": -0.79, "hydrogen_bonds_accepted": 0, "angle_from_the_leaving_atom": 112}, {"atoms": "Si2–N4", "group": "NH₂", "length_ang": 1.694, "bond_order": 0.89, "charge": -1.02, "hydrogen_bonds_accepted": 0, "angle_from_the_leaving_atom": 132}, {"atoms": "Si2–O12", "group": "OH₂", "length_ang": 1.838, "bond_order": 0.46, "charge": -0.72, "hydrogen_bonds_accepted": 0, "angle_from_the_leaving_atom": 90}]}, {"point": "saddle 2", "what": "Between the two ends of its descents, H24 moves from O14 to O11, H29 moves from O11 to O6, H32 moves from O6 to N5 and H34 moves from O12 to O14.", "unstable_mode_per_cm": "978i", "that_mode_mostly_changes": ["N5–H32", "O6–H32"], "free_energy_at_25_C_kJ_per_mol": {"ωB97M-V": -36.1, "PBE0-D3(BJ)": -54.7, "r²SCAN-D4": -60.0, "LC-ωPBE-D3(BJ)": -51.0, "ωB97M-V in C-PCM": -12.1}, "energy_without_thermal_terms_by_ωB97M-V_kJ_per_mol": -131.9, "centre": "Si2", "centre's_charge": 1.76, "centre's_neighbours": [{"atoms": "Si2–N5", "group": "NH₂, which leaves", "length_ang": 1.795, "bond_order": 0.66, "charge": -0.9, "hydrogen_bonds_accepted": 1}, {"atoms": "Si2–N1", "group": "NH₃", "length_ang": 1.848, "bond_order": 0.58, "charge": -0.8, "hydrogen_bonds_accepted": 0, "angle_from_the_leaving_atom": 114}, {"atoms": "Si2–N3", "group": "NH₃", "length_ang": 1.936, "bond_order": 0.49, "charge": -0.78, "hydrogen_bonds_accepted": 0, "angle_from_the_leaving_atom": 88}, {"atoms": "Si2–N4", "group": "NH₂", "length_ang": 1.685, "bond_order": 0.93, "charge": -1.02, "hydrogen_bonds_accepted": 0, "angle_from_the_leaving_atom": 126}, {"atoms": "Si2–O12", "group": "OH₂", "length_ang": 1.834, "bond_order": 0.47, "charge": -0.74, "hydrogen_bonds_accepted": 0, "angle_from_the_leaving_atom": 91}], "other_changing_bonds": [{"atoms": "N5–H32", "length_ang": 1.29, "bond_order": 0.42}, {"atoms": "O6–H32", "length_ang": 1.222, "bond_order": 0.42}, {"atoms": "O12–H34", "length_ang": 1.119, "bond_order": 0.51}, {"atoms": "O14–H34", "length_ang": 1.318, "bond_order": 0.32}], "other_imaginary_modes_counted_as_real_per_cm": ["46i"]}, {"point": "intermediate 3", "what": "an adduct", "molecules": "SiH₁₂N₄O²⁺ + H₂PO₄⁻ + 3 H₂O", "free_energy_at_25_C_kJ_per_mol": {"ωB97M-V": -117.9, "PBE0-D3(BJ)": -126.6, "r²SCAN-D4": -130.7, "LC-ωPBE-D3(BJ)": -123.9, "ωB97M-V in C-PCM": -105.7}, "energy_without_thermal_terms_by_ωB97M-V_kJ_per_mol": -242.1, "note": "It's the same molecule as intermediate 10, but for its conformer and any protons away from the centre, with a like group named as the one that leaves. So no saddle need be crossed between them.", "centre": "Si2", "centre's_charge": 1.76, "centre's_neighbours": [{"atoms": "Si2–N5", "group": "NH₃, which leaves", "length_ang": 1.956, "bond_order": 0.46, "charge": -0.76, "hydrogen_bonds_accepted": 0}, {"atoms": "Si2–N1", "group": "NH₃", "length_ang": 1.937, "bond_order": 0.49, "charge": -0.78, "hydrogen_bonds_accepted": 0, "angle_from_the_leaving_atom": 177}, {"atoms": "Si2–N3", "group": "NH₂", "length_ang": 1.693, "bond_order": 0.9, "charge": -1.03, "hydrogen_bonds_accepted": 0, "angle_from_the_leaving_atom": 91}, {"atoms": "Si2–N4", "group": "NH₃", "length_ang": 1.864, "bond_order": 0.54, "charge": -0.8, "hydrogen_bonds_accepted": 0, "angle_from_the_leaving_atom": 89}, {"atoms": "Si2–O12", "group": "OH", "length_ang": 1.646, "bond_order": 0.76, "charge": -0.9, "hydrogen_bonds_accepted": 1, "angle_from_the_leaving_atom": 87}]}, {"point": "saddle 3", "what": "Between the two ends of its descents, Si2–O10 forms.", "unstable_mode_per_cm": "112i", "that_mode_mostly_changes": ["Si2–O10"], "free_energy_at_25_C_kJ_per_mol": {"ωB97M-V": -80.2, "PBE0-D3(BJ)": -79.2, "r²SCAN-D4": -86.4, "LC-ωPBE-D3(BJ)": -82.9, "ωB97M-V in C-PCM": -69.4}, "energy_without_thermal_terms_by_ωB97M-V_kJ_per_mol": -200.1, "centre": "Si2", "centre's_charge": 1.72, "centre's_neighbours": [{"atoms": "Si2–N5", "group": "NH₃, which leaves", "length_ang": 1.93, "bond_order": 0.49, "charge": -0.76, "hydrogen_bonds_accepted": 0}, {"atoms": "Si2–N1", "group": "NH₃", "length_ang": 1.915, "bond_order": 0.49, "charge": -0.77, "hydrogen_bonds_accepted": 0, "angle_from_the_leaving_atom": 91}, {"atoms": "Si2–N3", "group": "NH₃", "length_ang": 1.935, "bond_order": 0.5, "charge": -0.76, "hydrogen_bonds_accepted": 0, "angle_from_the_leaving_atom": 177}, {"atoms": "Si2–N4", "group": "NH₂", "length_ang": 1.739, "bond_order": 0.8, "charge": -1.03, "hydrogen_bonds_accepted": 0, "angle_from_the_leaving_atom": 91}, {"atoms": "Si2–O10", "group": "O(P)", "length_ang": 2.365, "bond_order": 0.2, "charge": -1.01, "hydrogen_bonds_accepted": 1, "angle_from_the_leaving_atom": 90}, {"atoms": "Si2–O12", "group": "OH", "length_ang": 1.686, "bond_order": 0.69, "charge": -0.89, "hydrogen_bonds_accepted": 1, "angle_from_the_leaving_atom": 86}], "other_imaginary_modes_counted_as_real_per_cm": ["75i"]}, {"point": "intermediate 4", "what": "an adduct", "molecules": "SiH₁₄PN₄O₅⁺ + 3 H₂O", "free_energy_at_25_C_kJ_per_mol": {"ωB97M-V": -128.7, "PBE0-D3(BJ)": -134.4, "r²SCAN-D4": -138.4, "LC-ωPBE-D3(BJ)": -138.5, "ωB97M-V in C-PCM": -121.2}, "energy_without_thermal_terms_by_ωB97M-V_kJ_per_mol": -247.1, "centre": "Si2", "centre's_charge": 1.73, "centre's_neighbours": [{"atoms": "Si2–N5", "group": "NH₃, which leaves", "length_ang": 1.944, "bond_order": 0.48, "charge": -0.76, "hydrogen_bonds_accepted": 0}, {"atoms": "Si2–N1", "group": "NH₃", "length_ang": 1.972, "bond_order": 0.46, "charge": -0.75, "hydrogen_bonds_accepted": 0, "angle_from_the_leaving_atom": 91}, {"atoms": "Si2–N3", "group": "NH₃", "length_ang": 1.956, "bond_order": 0.46, "charge": -0.75, "hydrogen_bonds_accepted": 0, "angle_from_the_leaving_atom": 175}, {"atoms": "Si2–N4", "group": "NH₂", "length_ang": 1.819, "bond_order": 0.66, "charge": -0.97, "hydrogen_bonds_accepted": 1, "angle_from_the_leaving_atom": 90}, {"atoms": "Si2–O9", "group": "O(P)", "length_ang": 1.79, "bond_order": 0.5, "charge": -0.98, "hydrogen_bonds_accepted": 0, "angle_from_the_leaving_atom": 90}, {"atoms": "Si2–O12", "group": "OH", "length_ang": 1.73, "bond_order": 0.61, "charge": -0.95, "hydrogen_bonds_accepted": 0, "angle_from_the_leaving_atom": 93}]}, {"point": "saddle 4", "what": "Between the two ends of its descents, H16 moves from O11 to N1 and H26 moves from O10 to O11.", "unstable_mode_per_cm": "955i", "that_mode_mostly_changes": ["N1–H16", "O11–H16"], "free_energy_at_25_C_kJ_per_mol": {"ωB97M-V": -123.2, "PBE0-D3(BJ)": -136.3, "r²SCAN-D4": -144.4, "LC-ωPBE-D3(BJ)": -138.4, "ωB97M-V in C-PCM": -116.8}, "energy_without_thermal_terms_by_ωB97M-V_kJ_per_mol": -234.8, "centre": "Si2", "centre's_charge": 1.72, "centre's_neighbours": [{"atoms": "Si2–N5", "group": "NH₃, which leaves", "length_ang": 1.968, "bond_order": 0.47, "charge": -0.76, "hydrogen_bonds_accepted": 0}, {"atoms": "Si2–N1", "group": "NH₂", "length_ang": 1.84, "bond_order": 0.61, "charge": -0.89, "hydrogen_bonds_accepted": 1, "angle_from_the_leaving_atom": 90}, {"atoms": "Si2–N3", "group": "NH₃", "length_ang": 1.977, "bond_order": 0.45, "charge": -0.76, "hydrogen_bonds_accepted": 0, "angle_from_the_leaving_atom": 87}, {"atoms": "Si2–N4", "group": "NH₃", "length_ang": 1.953, "bond_order": 0.48, "charge": -0.76, "hydrogen_bonds_accepted": 0, "angle_from_the_leaving_atom": 87}, {"atoms": "Si2–O9", "group": "O(P)", "length_ang": 1.767, "bond_order": 0.53, "charge": -0.99, "hydrogen_bonds_accepted": 0, "angle_from_the_leaving_atom": 86}, {"atoms": "Si2–O12", "group": "OH", "length_ang": 1.721, "bond_order": 0.62, "charge": -0.9, "hydrogen_bonds_accepted": 1, "angle_from_the_leaving_atom": 174}], "other_changing_bonds": [{"atoms": "N1–H16", "length_ang": 1.341, "bond_order": 0.39}, {"atoms": "O10–H26", "length_ang": 1.072, "bond_order": 0.58}, {"atoms": "O11–H16", "length_ang": 1.182, "bond_order": 0.47}, {"atoms": "O11–H26", "length_ang": 1.415, "bond_order": 0.26}]}, {"point": "intermediate 5", "what": "an adduct", "molecules": "SiH₁₄PN₄O₅⁺ + 3 H₂O", "free_energy_at_25_C_kJ_per_mol": {"ωB97M-V": -181.9, "PBE0-D3(BJ)": -184.7, "r²SCAN-D4": -187.3, "LC-ωPBE-D3(BJ)": -191.3, "ωB97M-V in C-PCM": -168.6}, "energy_without_thermal_terms_by_ωB97M-V_kJ_per_mol": -308.7, "centre": "Si2", "centre's_charge": 1.75, "centre's_neighbours": [{"atoms": "Si2–N5", "group": "NH₃, which leaves", "length_ang": 1.947, "bond_order": 0.49, "charge": -0.76, "hydrogen_bonds_accepted": 0}, {"atoms": "Si2–N1", "group": "NH₃", "length_ang": 1.954, "bond_order": 0.47, "charge": -0.76, "hydrogen_bonds_accepted": 0, "angle_from_the_leaving_atom": 89}, {"atoms": "Si2–N3", "group": "NH₃", "length_ang": 1.938, "bond_order": 0.48, "charge": -0.76, "hydrogen_bonds_accepted": 0, "angle_from_the_leaving_atom": 91}, {"atoms": "Si2–N4", "group": "NH₃", "length_ang": 1.922, "bond_order": 0.5, "charge": -0.76, "hydrogen_bonds_accepted": 0, "angle_from_the_leaving_atom": 176}, {"atoms": "Si2–O9", "group": "O(P)", "length_ang": 1.731, "bond_order": 0.57, "charge": -1.01, "hydrogen_bonds_accepted": 0, "angle_from_the_leaving_atom": 90}, {"atoms": "Si2–O12", "group": "OH", "length_ang": 1.71, "bond_order": 0.64, "charge": -0.94, "hydrogen_bonds_accepted": 0, "angle_from_the_leaving_atom": 93}]}, {"point": "saddle 5", "what": "Between the two ends of its descents, Si2–N5 breaks.", "unstable_mode_per_cm": "146i", "that_mode_mostly_changes": ["Si2–N5"], "free_energy_at_25_C_kJ_per_mol": {"ωB97M-V": -123.1, "PBE0-D3(BJ)": -126.2, "r²SCAN-D4": -130.7, "LC-ωPBE-D3(BJ)": -128.4, "ωB97M-V in C-PCM": -111.9}, "energy_without_thermal_terms_by_ωB97M-V_kJ_per_mol": -234.5, "centre": "Si2", "centre's_charge": 1.83, "centre's_neighbours": [{"atoms": "Si2–N5", "group": "NH₃, which leaves", "length_ang": 3.146, "bond_order": 0.05, "charge": -0.88, "hydrogen_bonds_accepted": 0}, {"atoms": "Si2–N1", "group": "NH₃", "length_ang": 1.873, "bond_order": 0.54, "charge": -0.77, "hydrogen_bonds_accepted": 0, "angle_from_the_leaving_atom": 66}, {"atoms": "Si2–N3", "group": "NH₃", "length_ang": 1.921, "bond_order": 0.5, "charge": -0.78, "hydrogen_bonds_accepted": 0, "angle_from_the_leaving_atom": 93}, {"atoms": "Si2–N4", "group": "NH₃", "length_ang": 1.911, "bond_order": 0.5, "charge": -0.77, "hydrogen_bonds_accepted": 0, "angle_from_the_leaving_atom": 78}, {"atoms": "Si2–O9", "group": "O(P)", "length_ang": 1.649, "bond_order": 0.69, "charge": -0.99, "hydrogen_bonds_accepted": 0, "angle_from_the_leaving_atom": 169}, {"atoms": "Si2–O14", "group": "OH", "length_ang": 1.647, "bond_order": 0.79, "charge": -0.88, "hydrogen_bonds_accepted": 0, "angle_from_the_leaving_atom": 73}]}, {"point": "the products' complex", "molecules": "SiH₁₀PN₃O₅ + NH₄⁺ + 3 H₂O", "free_energy_at_25_C_kJ_per_mol": {"ωB97M-V": -177.3, "PBE0-D3(BJ)": -183.2, "r²SCAN-D4": -188.0, "LC-ωPBE-D3(BJ)": -184.2, "ωB97M-V in C-PCM": -169.3}, "energy_without_thermal_terms_by_ωB97M-V_kJ_per_mol": -294.3, "centre": "Si2", "centre's_charge": 1.79, "centre's_neighbours": [{"atoms": "Si2–N5", "group": "NH₄, which leaves", "length_ang": 3.679, "bond_order": 0, "charge": -0.61, "hydrogen_bonds_accepted": 0}, {"atoms": "Si2–N1", "group": "NH₃", "length_ang": 1.952, "bond_order": 0.46, "charge": -0.77, "hydrogen_bonds_accepted": 0}, {"atoms": "Si2–N3", "group": "NH₃", "length_ang": 1.942, "bond_order": 0.46, "charge": -0.76, "hydrogen_bonds_accepted": 0}, {"atoms": "Si2–N4", "group": "NH₂", "length_ang": 1.726, "bond_order": 0.8, "charge": -1.02, "hydrogen_bonds_accepted": 1}, {"atoms": "Si2–O9", "group": "O(P)", "length_ang": 1.67, "bond_order": 0.64, "charge": -1.0, "hydrogen_bonds_accepted": 0}, {"atoms": "Si2–O12", "group": "OH", "length_ang": 1.659, "bond_order": 0.74, "charge": -0.9, "hydrogen_bonds_accepted": 0}]}], "barrier": {"at_25_C_kJ_per_mol": {"ωB97M-V": 58.8, "PBE0-D3(BJ)": 58.5, "r²SCAN-D4": 56.6, "LC-ωPBE-D3(BJ)": 63.0, "ωB97M-V in C-PCM": 72.6}, "range_over_the_methods_kJ_per_mol": 16.0, "that_range_as_percent_of_ωB97M-V's_barrier": 27, "by_ωB97M-V_it_runs": "from intermediate 5 to saddle 5", "its_parts_by_ωB97M-V_kJ_per_mol": {"energy_in_a_vacuum": 67.4, "the_continuum": 6.8, "zero_point_energy": -11.2, "thermal_enthalpy": 2.3, "minus_T_times_entropy": -6.4}, "the_same_rise_by_the_structures'_B3LYP-D4_kJ_per_mol": 54.7}, "rates": [{"celsius": 25, "barrier_by_ωB97M-V_kJ_per_mol": 58.8, "log10_of_the_rate_per_second_with_1_mol_per_L_of_etchant_with_its_parts_together": {"ωB97M-V": 2.5, "PBE0-D3(BJ)": 2.5, "r²SCAN-D4": 2.9, "LC-ωPBE-D3(BJ)": 1.8, "ωB97M-V in C-PCM": 0.1}}, {"celsius": 80, "barrier_by_ωB97M-V_kJ_per_mol": 58.1, "log10_of_the_rate_per_second_with_1_mol_per_L_of_etchant_with_its_parts_together": {"ωB97M-V": 4.3, "PBE0-D3(BJ)": 4.3, "r²SCAN-D4": 4.6, "LC-ωPBE-D3(BJ)": 3.7, "ωB97M-V in C-PCM": 2.1}}, {"celsius": 160, "barrier_by_ωB97M-V_kJ_per_mol": 57.3, "log10_of_the_rate_per_second_with_1_mol_per_L_of_etchant_with_its_parts_together": {"ωB97M-V": 6.0, "PBE0-D3(BJ)": 6.1, "r²SCAN-D4": 6.3, "LC-ωPBE-D3(BJ)": 5.5, "ωB97M-V in C-PCM": 4.0}}], "another_path": {"mechanism": "associative: the centre takes a new group, and the bond breaks afterwards", "points": ["the reactants' complex", {"point": "saddle 6", "what": "Between the two ends of its descents, Si2–O10 forms.", "unstable_mode_per_cm": "76i", "that_mode_mostly_changes": ["Si2–O10"], "free_energy_at_25_C_kJ_per_mol": {"ωB97M-V": -19.3, "PBE0-D3(BJ)": -28.4, "r²SCAN-D4": -25.9, "LC-ωPBE-D3(BJ)": -24.7, "ωB97M-V in C-PCM": -4.6}, "energy_without_thermal_terms_by_ωB97M-V_kJ_per_mol": -107.0, "centre": "Si2", "centre's_charge": 1.81, "centre's_neighbours": [{"atoms": "Si2–N5", "group": "NH₂, which leaves", "length_ang": 1.686, "bond_order": 0.9, "charge": -1.01, "hydrogen_bonds_accepted": 1}, {"atoms": "Si2–N1", "group": "NH₃", "length_ang": 1.833, "bond_order": 0.59, "charge": -0.79, "hydrogen_bonds_accepted": 0, "angle_from_the_leaving_atom": 104}, {"atoms": "Si2–N3", "group": "NH₃", "length_ang": 1.81, "bond_order": 0.6, "charge": -0.82, "hydrogen_bonds_accepted": 0, "angle_from_the_leaving_atom": 110}, {"atoms": "Si2–N4", "group": "NH₂", "length_ang": 1.668, "bond_order": 0.93, "charge": -1.04, "hydrogen_bonds_accepted": 0, "angle_from_the_leaving_atom": 121}, {"atoms": "Si2–O10", "group": "O(P)", "length_ang": 3.117, "bond_order": 0.04, "charge": -1.06, "hydrogen_bonds_accepted": 1, "angle_from_the_leaving_atom": 65}]}, {"point": "intermediate 6", "what": "an adduct", "molecules": "SiH₁₂PN₄O₄⁺ + 4 H₂O", "free_energy_at_25_C_kJ_per_mol": {"ωB97M-V": -104.0, "PBE0-D3(BJ)": -114.9, "r²SCAN-D4": -114.0, "LC-ωPBE-D3(BJ)": -113.0, "ωB97M-V in C-PCM": -97.2}, "energy_without_thermal_terms_by_ωB97M-V_kJ_per_mol": -217.0, "centre": "Si2", "centre's_charge": 1.75, "centre's_neighbours": [{"atoms": "Si2–N5", "group": "NH₂, which leaves", "length_ang": 1.724, "bond_order": 0.81, "charge": -1.01, "hydrogen_bonds_accepted": 1}, {"atoms": "Si2–N1", "group": "NH₃", "length_ang": 1.959, "bond_order": 0.46, "charge": -0.76, "hydrogen_bonds_accepted": 0, "angle_from_the_leaving_atom": 91}, {"atoms": "Si2–N3", "group": "NH₂", "length_ang": 1.734, "bond_order": 0.79, "charge": -1.0, "hydrogen_bonds_accepted": 1, "angle_from_the_leaving_atom": 129}, {"atoms": "Si2–N4", "group": "NH₃", "length_ang": 1.952, "bond_order": 0.47, "charge": -0.76, "hydrogen_bonds_accepted": 0, "angle_from_the_leaving_atom": 91}, {"atoms": "Si2–O6", "group": "O(P)", "length_ang": 1.682, "bond_order": 0.61, "charge": -0.98, "hydrogen_bonds_accepted": 0, "angle_from_the_leaving_atom": 115}]}, {"point": "saddle 7", "what": "Between the two ends of its descents, H23 moves from O13 to N5, H31 moves from O14 to O13 and H33 moves from O10 to O14.", "unstable_mode_per_cm": "487i", "that_mode_mostly_changes": ["O14–H31", "O13–H31"], "free_energy_at_25_C_kJ_per_mol": {"ωB97M-V": -89.2, "PBE0-D3(BJ)": -106.2, "r²SCAN-D4": -109.4, "LC-ωPBE-D3(BJ)": -102.0, "ωB97M-V in C-PCM": -73.9}, "energy_without_thermal_terms_by_ωB97M-V_kJ_per_mol": -195.3, "centre": "Si2", "centre's_charge": 1.75, "centre's_neighbours": [{"atoms": "Si2–N5", "group": "NH₂, which leaves", "length_ang": 1.749, "bond_order": 0.75, "charge": -0.98, "hydrogen_bonds_accepted": 1}, {"atoms": "Si2–N1", "group": "NH₃", "length_ang": 1.952, "bond_order": 0.47, "charge": -0.77, "hydrogen_bonds_accepted": 0, "angle_from_the_leaving_atom": 91}, {"atoms": "Si2–N3", "group": "NH₂", "length_ang": 1.724, "bond_order": 0.82, "charge": -1.01, "hydrogen_bonds_accepted": 1, "angle_from_the_leaving_atom": 129}, {"atoms": "Si2–N4", "group": "NH₃", "length_ang": 1.965, "bond_order": 0.45, "charge": -0.76, "hydrogen_bonds_accepted": 0, "angle_from_the_leaving_atom": 90}, {"atoms": "Si2–O6", "group": "O(P)", "length_ang": 1.671, "bond_order": 0.65, "charge": -0.99, "hydrogen_bonds_accepted": 0, "angle_from_the_leaving_atom": 112}], "other_changing_bonds": [{"atoms": "N5–H23", "length_ang": 1.658, "bond_order": 0.17}, {"atoms": "O10–H33", "length_ang": 1.561, "bond_order": 0.17}, {"atoms": "O13–H23", "length_ang": 1.032, "bond_order": 0.66}, {"atoms": "O13–H31", "length_ang": 1.171, "bond_order": 0.46}, {"atoms": "O14–H31", "length_ang": 1.251, "bond_order": 0.38}, {"atoms": "O14–H33", "length_ang": 1.021, "bond_order": 0.67}]}, {"point": "intermediate 7", "what": "an adduct", "molecules": "SiH₁₂PN₄O₄⁺ + 4 H₂O", "free_energy_at_25_C_kJ_per_mol": {"ωB97M-V": -111.8, "PBE0-D3(BJ)": -121.4, "r²SCAN-D4": -119.9, "LC-ωPBE-D3(BJ)": -120.4, "ωB97M-V in C-PCM": -99.4}, "energy_without_thermal_terms_by_ωB97M-V_kJ_per_mol": -229.2, "note": "It's the same molecule as intermediate 11, but for its conformer and any protons away from the centre, with a like group named as the one that leaves. So no saddle need be crossed between them.", "centre": "Si2", "centre's_charge": 1.77, "centre's_neighbours": [{"atoms": "Si2–N5", "group": "NH₃, which leaves", "length_ang": 1.912, "bond_order": 0.51, "charge": -0.78, "hydrogen_bonds_accepted": 0}, {"atoms": "Si2–N1", "group": "NH₃", "length_ang": 1.947, "bond_order": 0.47, "charge": -0.77, "hydrogen_bonds_accepted": 0, "angle_from_the_leaving_atom": 177}, {"atoms": "Si2–N3", "group": "NH₂", "length_ang": 1.689, "bond_order": 0.92, "charge": -1.02, "hydrogen_bonds_accepted": 0, "angle_from_the_leaving_atom": 92}, {"atoms": "Si2–N4", "group": "NH₃", "length_ang": 1.866, "bond_order": 0.54, "charge": -0.79, "hydrogen_bonds_accepted": 0, "angle_from_the_leaving_atom": 90}, {"atoms": "Si2–O6", "group": "O(P)", "length_ang": 1.648, "bond_order": 0.68, "charge": -0.99, "hydrogen_bonds_accepted": 0, "angle_from_the_leaving_atom": 91}]}, {"point": "saddle 8", "what": "Between the two ends of its descents, Si2–O12 forms.", "unstable_mode_per_cm": "134i", "that_mode_mostly_changes": ["Si2–O12"], "free_energy_at_25_C_kJ_per_mol": {"ωB97M-V": -83.7, "PBE0-D3(BJ)": -86.5, "r²SCAN-D4": -89.3, "LC-ωPBE-D3(BJ)": -90.4, "ωB97M-V in C-PCM": -70.0}, "energy_without_thermal_terms_by_ωB97M-V_kJ_per_mol": -202.3, "centre": "Si2", "centre's_charge": 1.73, "centre's_neighbours": [{"atoms": "Si2–N5", "group": "NH₃, which leaves", "length_ang": 1.881, "bond_order": 0.53, "charge": -0.78, "hydrogen_bonds_accepted": 0}, {"atoms": "Si2–N1", "group": "NH₂", "length_ang": 1.726, "bond_order": 0.83, "charge": -1.03, "hydrogen_bonds_accepted": 0, "angle_from_the_leaving_atom": 103}, {"atoms": "Si2–N3", "group": "NH₃", "length_ang": 1.922, "bond_order": 0.5, "charge": -0.76, "hydrogen_bonds_accepted": 0, "angle_from_the_leaving_atom": 93}, {"atoms": "Si2–N4", "group": "NH₃", "length_ang": 1.942, "bond_order": 0.49, "charge": -0.75, "hydrogen_bonds_accepted": 0, "angle_from_the_leaving_atom": 90}, {"atoms": "Si2–O6", "group": "O(P)", "length_ang": 1.689, "bond_order": 0.64, "charge": -0.99, "hydrogen_bonds_accepted": 0, "angle_from_the_leaving_atom": 95}, {"atoms": "Si2–O12", "group": "OH₂", "length_ang": 2.395, "bond_order": 0.18, "charge": -0.72, "hydrogen_bonds_accepted": 1, "angle_from_the_leaving_atom": 172}]}, {"point": "intermediate 8", "what": "an adduct", "molecules": "SiH₁₄PN₄O₅⁺ + 3 H₂O", "free_energy_at_25_C_kJ_per_mol": {"ωB97M-V": -109.2, "PBE0-D3(BJ)": -120.7, "r²SCAN-D4": -126.2, "LC-ωPBE-D3(BJ)": -124.7, "ωB97M-V in C-PCM": -89.3}, "energy_without_thermal_terms_by_ωB97M-V_kJ_per_mol": -229.3, "centre": "Si2", "centre's_charge": 1.72, "centre's_neighbours": [{"atoms": "Si2–N5", "group": "NH₃, which leaves", "length_ang": 1.956, "bond_order": 0.48, "charge": -0.76, "hydrogen_bonds_accepted": 0}, {"atoms": "Si2–N1", "group": "NH₂", "length_ang": 1.8, "bond_order": 0.68, "charge": -0.97, "hydrogen_bonds_accepted": 1, "angle_from_the_leaving_atom": 176}, {"atoms": "Si2–N3", "group": "NH₃", "length_ang": 1.98, "bond_order": 0.46, "charge": -0.76, "hydrogen_bonds_accepted": 0, "angle_from_the_leaving_atom": 84}, {"atoms": "Si2–N4", "group": "NH₃", "length_ang": 1.943, "bond_order": 0.48, "charge": -0.76, "hydrogen_bonds_accepted": 0, "angle_from_the_leaving_atom": 89}, {"atoms": "Si2–O9", "group": "O(P)", "length_ang": 1.729, "bond_order": 0.58, "charge": -1.0, "hydrogen_bonds_accepted": 0, "angle_from_the_leaving_atom": 86}, {"atoms": "Si2–O12", "group": "OH₂", "length_ang": 1.814, "bond_order": 0.49, "charge": -0.73, "hydrogen_bonds_accepted": 0, "angle_from_the_leaving_atom": 86}]}, {"point": "saddle 9", "what": "Between the two ends of its descents, H31 moves from O14 to O10.", "unstable_mode_per_cm": "772i", "that_mode_mostly_changes": ["O10–H31", "O14–H31"], "free_energy_at_25_C_kJ_per_mol": {"ωB97M-V": -117.7, "PBE0-D3(BJ)": -124.9, "r²SCAN-D4": -129.1, "LC-ωPBE-D3(BJ)": -129.8, "ωB97M-V in C-PCM": -109.8}, "energy_without_thermal_terms_by_ωB97M-V_kJ_per_mol": -229.0, "note": "By ωB97M-V, with the thermal terms, it lies under a neighbouring minimum, and so is no barrier from that side.", "centre": "Si2", "centre's_charge": 1.72, "centre's_neighbours": [{"atoms": "Si2–N5", "group": "NH₃, which leaves", "length_ang": 1.95, "bond_order": 0.48, "charge": -0.76, "hydrogen_bonds_accepted": 0}, {"atoms": "Si2–N1", "group": "NH₂", "length_ang": 1.8, "bond_order": 0.69, "charge": -1.0, "hydrogen_bonds_accepted": 1, "angle_from_the_leaving_atom": 90}, {"atoms": "Si2–N3", "group": "NH₃", "length_ang": 1.966, "bond_order": 0.47, "charge": -0.75, "hydrogen_bonds_accepted": 0, "angle_from_the_leaving_atom": 87}, {"atoms": "Si2–N4", "group": "NH₃", "length_ang": 1.937, "bond_order": 0.48, "charge": -0.75, "hydrogen_bonds_accepted": 0, "angle_from_the_leaving_atom": 178}, {"atoms": "Si2–O9", "group": "O(P)", "length_ang": 1.765, "bond_order": 0.54, "charge": -1.0, "hydrogen_bonds_accepted": 0, "angle_from_the_leaving_atom": 90}, {"atoms": "Si2–O14", "group": "OH₂", "length_ang": 1.793, "bond_order": 0.52, "charge": -0.79, "hydrogen_bonds_accepted": 0, "angle_from_the_leaving_atom": 92}], "other_changing_bonds": [{"atoms": "O10–H31", "length_ang": 1.22, "bond_order": 0.41}, {"atoms": "O14–H31", "length_ang": 1.196, "bond_order": 0.42}]}, "intermediate 4", "saddle 4", "intermediate 5", "saddle 5", "the products' complex"], "barrier_at_25_C_kJ_per_mol": {"ωB97M-V": 71.9, "PBE0-D3(BJ)": 70.9, "r²SCAN-D4": 75.2, "LC-ωPBE-D3(BJ)": 71.5, "ωB97M-V in C-PCM": 80.1}}, "other_minima": [{"point": "intermediate 9", "what": "an adduct", "molecules": "SiH₁₁N₄O⁺ + H₃PO₄ + 3 H₂O", "free_energy_at_25_C_kJ_per_mol": {"ωB97M-V": -91.2, "PBE0-D3(BJ)": -99.2, "r²SCAN-D4": -101.2, "LC-ωPBE-D3(BJ)": -96.2, "ωB97M-V in C-PCM": -84.7}, "energy_without_thermal_terms_by_ωB97M-V_kJ_per_mol": -201.0, "centre": "Si2", "centre's_charge": 1.74, "centre's_neighbours": [{"atoms": "Si2–N5", "group": "NH₃, which leaves", "length_ang": 1.959, "bond_order": 0.45, "charge": -0.76, "hydrogen_bonds_accepted": 0}, {"atoms": "Si2–N1", "group": "NH₂", "length_ang": 1.755, "bond_order": 0.73, "charge": -1.0, "hydrogen_bonds_accepted": 1, "angle_from_the_leaving_atom": 90}, {"atoms": "Si2–N3", "group": "NH₃", "length_ang": 1.969, "bond_order": 0.46, "charge": -0.76, "hydrogen_bonds_accepted": 0, "angle_from_the_leaving_atom": 179}, {"atoms": "Si2–N4", "group": "NH₂", "length_ang": 1.71, "bond_order": 0.85, "charge": -1.04, "hydrogen_bonds_accepted": 0, "angle_from_the_leaving_atom": 91}, {"atoms": "Si2–O12", "group": "OH", "length_ang": 1.679, "bond_order": 0.68, "charge": -0.87, "hydrogen_bonds_accepted": 1, "angle_from_the_leaving_atom": 88}]}, {"point": "intermediate 10", "what": "an adduct", "molecules": "SiH₁₂N₄O²⁺ + H₂PO₄⁻ + 3 H₂O", "free_energy_at_25_C_kJ_per_mol": {"ωB97M-V": -112.6, "PBE0-D3(BJ)": -122.9, "r²SCAN-D4": -124.3, "LC-ωPBE-D3(BJ)": -120.3, "ωB97M-V in C-PCM": -96.6}, "energy_without_thermal_terms_by_ωB97M-V_kJ_per_mol": -233.2, "note": "It's the same molecule as intermediate 3, but for its conformer and any protons away from the centre, with a like group named as the one that leaves. So no saddle need be crossed between them.", "centre": "Si2", "centre's_charge": 1.76, "centre's_neighbours": [{"atoms": "Si2–N5", "group": "NH₂, which leaves", "length_ang": 1.69, "bond_order": 0.91, "charge": -1.02, "hydrogen_bonds_accepted": 0}, {"atoms": "Si2–N1", "group": "NH₃", "length_ang": 1.957, "bond_order": 0.46, "charge": -0.76, "hydrogen_bonds_accepted": 0, "angle_from_the_leaving_atom": 91}, {"atoms": "Si2–N3", "group": "NH₃", "length_ang": 1.86, "bond_order": 0.54, "charge": -0.8, "hydrogen_bonds_accepted": 0, "angle_from_the_leaving_atom": 119}, {"atoms": "Si2–N4", "group": "NH₃", "length_ang": 1.938, "bond_order": 0.49, "charge": -0.77, "hydrogen_bonds_accepted": 0, "angle_from_the_leaving_atom": 92}, {"atoms": "Si2–O12", "group": "OH", "length_ang": 1.649, "bond_order": 0.74, "charge": -0.89, "hydrogen_bonds_accepted": 1, "angle_from_the_leaving_atom": 130}]}, {"point": "intermediate 11", "what": "an adduct", "molecules": "SiH₁₂PN₄O₄⁺ + 4 H₂O", "free_energy_at_25_C_kJ_per_mol": {"ωB97M-V": -113.0, "PBE0-D3(BJ)": -121.4, "r²SCAN-D4": -121.0, "LC-ωPBE-D3(BJ)": -121.4, "ωB97M-V in C-PCM": -102.8}, "energy_without_thermal_terms_by_ωB97M-V_kJ_per_mol": -228.3, "note": "It's the same molecule as intermediate 7, but for its conformer and any protons away from the centre, with a like group named as the one that leaves. So no saddle need be crossed between them.", "centre": "Si2", "centre's_charge": 1.77, "centre's_neighbours": [{"atoms": "Si2–N5", "group": "NH₂, which leaves", "length_ang": 1.688, "bond_order": 0.92, "charge": -1.02, "hydrogen_bonds_accepted": 0}, {"atoms": "Si2–N1", "group": "NH₃", "length_ang": 1.855, "bond_order": 0.55, "charge": -0.8, "hydrogen_bonds_accepted": 0, "angle_from_the_leaving_atom": 120}, {"atoms": "Si2–N3", "group": "NH₃", "length_ang": 1.927, "bond_order": 0.49, "charge": -0.77, "hydrogen_bonds_accepted": 0, "angle_from_the_leaving_atom": 92}, {"atoms": "Si2–N4", "group": "NH₃", "length_ang": 1.943, "bond_order": 0.48, "charge": -0.77, "hydrogen_bonds_accepted": 0, "angle_from_the_leaving_atom": 92}, {"atoms": "Si2–O9", "group": "O(P)", "length_ang": 1.654, "bond_order": 0.68, "charge": -0.99, "hydrogen_bonds_accepted": 0, "angle_from_the_leaving_atom": 127}]}], "ways_into_side_wells": [{"from": "intermediate 1", "to": "intermediate 9", "point": "saddle 10", "what": "Between the two ends of its descents, H34 moves from O12 to O14.", "unstable_mode_per_cm": "522i", "that_mode_mostly_changes": ["O14–H34", "O12–H34"], "free_energy_at_25_C_kJ_per_mol": {"ωB97M-V": -58.0, "PBE0-D3(BJ)": -70.4, "r²SCAN-D4": -73.3, "LC-ωPBE-D3(BJ)": -68.9, "ωB97M-V in C-PCM": -40.4}, "energy_without_thermal_terms_by_ωB97M-V_kJ_per_mol": -160.6, "note": "By ωB97M-V, with the thermal terms, it lies under a neighbouring minimum, and so is no barrier from that side.", "centre": "Si2", "centre's_charge": 1.74, "centre's_neighbours": [{"atoms": "Si2–N5", "group": "NH₃, which leaves", "length_ang": 1.882, "bond_order": 0.52, "charge": -0.79, "hydrogen_bonds_accepted": 0}, {"atoms": "Si2–N1", "group": "NH₂", "length_ang": 1.735, "bond_order": 0.79, "charge": -1.0, "hydrogen_bonds_accepted": 1, "angle_from_the_leaving_atom": 115}, {"atoms": "Si2–N3", "group": "NH₃", "length_ang": 1.963, "bond_order": 0.47, "charge": -0.77, "hydrogen_bonds_accepted": 0, "angle_from_the_leaving_atom": 86}, {"atoms": "Si2–N4", "group": "NH₂", "length_ang": 1.696, "bond_order": 0.89, "charge": -1.03, "hydrogen_bonds_accepted": 0, "angle_from_the_leaving_atom": 114}, {"atoms": "Si2–O12", "group": "OH₂", "length_ang": 1.811, "bond_order": 0.49, "charge": -0.77, "hydrogen_bonds_accepted": 0, "angle_from_the_leaving_atom": 89}], "other_changing_bonds": [{"atoms": "O12–H34", "length_ang": 1.199, "bond_order": 0.43}, {"atoms": "O14–H34", "length_ang": 1.214, "bond_order": 0.41}]}], "net_reaction": {"about": "That bond's reaction with the neutral reagent, between separate molecules in the continuum with no explicit water, each at 1 mol/L but for water, which is pure. The form of N[Si](N)(N)OP(=O)(O)O that is used has NH₃(Si) and O(P) in place of the named form's NH₂(Si) and OH(P), since none was found that is clearly lower by ωB97M-V. Against eight measured equilibria, ωB97M-V's net reactions are 28 kJ/mol (109%) too favourable for the four in which HF replaces a borate's OH, and 6 (47%) off on average for the rest.", "smiles": "N[Si](N)(N)N + O=P(O)(O)O >> N + N[Si](N)(N)OP(=O)(O)O", "free_energy_at_25_C_kJ_per_mol": {"ωB97M-V": -85.9, "PBE0-D3(BJ)": -88.6, "r²SCAN-D4": -91.3, "LC-ωPBE-D3(BJ)": -91.4, "CCSD(T)": -85.3, "ωB97M-V in C-PCM": -76.3}, "energy_without_thermal_terms_by_ωB97M-V_kJ_per_mol": -102.6}, "other_saddles_or_held_points": {"about": "These are the structures' own B3LYP-D4 energies, with no thermal terms, above the reactants' complex. None is on the paths above.", "list": [{"between": ["intermediate 5", "an adduct"], "is_a_saddle": true, "energy_kJ_per_mol": -84.3, "changing_bonds_ang": ["O–H 1.47", "O–H 1.05", "O–H 1.23", "O–H 1.19"]}, {"between": ["intermediate 5", "an adduct"], "is_a_saddle": true, "energy_kJ_per_mol": -67.8, "changing_bonds_ang": ["N–H 1.46", "O–H 1.18", "O–H 1.11", "O–H 1.25"]}, {"between": ["an adduct", "an adduct"], "is_a_saddle": true, "energy_kJ_per_mol": -54.9, "changing_bonds_ang": ["O–H 1.47", "O–H 1.05", "O–H 1.12", "O–H 1.32"]}, {"between": ["intermediate 6", "intermediate 11"], "is_a_saddle": true, "energy_kJ_per_mol": -41.8, "changing_bonds_ang": ["N–H 1.45", "O–H 1.38", "O–H 1.11", "O–H 1.08"]}, {"between": ["intermediate 11", "an adduct"], "is_a_saddle": true, "energy_kJ_per_mol": -38.2, "changing_bonds_ang": ["Si–O 2.78"]}, {"between": ["intermediate 3", "an adduct"], "is_a_saddle": true, "energy_kJ_per_mol": -33.7, "changing_bonds_ang": ["N–H 1.22", "O–H 1.29"]}, {"between": ["intermediate 5", "an adduct"], "is_a_saddle": true, "energy_kJ_per_mol": -22.5, "changing_bonds_ang": ["Si–O 2.90"]}, {"between": ["intermediate 3", "an adduct"], "is_a_saddle": true, "energy_kJ_per_mol": -22.1, "changing_bonds_ang": ["Si–O 2.39", "O–H 1.03"]}, {"between": ["intermediate 4", "an adduct"], "is_a_saddle": true, "energy_kJ_per_mol": -15.9, "changing_bonds_ang": ["N–H 1.56", "O–H 1.06", "O–H 1.20", "O–H 1.22"]}, {"between": ["intermediate 5", "intermediate 3"], "is_a_saddle": true, "energy_kJ_per_mol": -15.2, "changing_bonds_ang": ["Si–O 3.10"]}, {"between": ["intermediate 10", "an adduct"], "is_a_saddle": true, "energy_kJ_per_mol": -10.3, "changing_bonds_ang": ["Si–O 2.74"]}, {"between": ["an adduct", "an adduct"], "is_a_saddle": true, "energy_kJ_per_mol": -2.6, "changing_bonds_ang": ["Si–O 3.06"]}, {"between": ["intermediate 3", "an adduct"], "is_a_saddle": true, "energy_kJ_per_mol": 17.3, "changing_bonds_ang": ["O–H 1.17", "O–H 1.25"]}, {"between": ["intermediate 2", "an adduct"], "is_a_saddle": true, "energy_kJ_per_mol": 18.1, "changing_bonds_ang": ["N–H 1.25", "O–H 1.25"]}, {"between": ["an adduct", "an adduct"], "is_a_saddle": true, "energy_kJ_per_mol": 19.9, "changing_bonds_ang": ["O–H 1.14", "O–H 1.29"]}, {"between": ["the reactants' complex", "intermediate 2"], "is_a_saddle": true, "energy_kJ_per_mol": 26.4, "changing_bonds_ang": ["Si–O 2.91"]}, {"between": ["the reactants' complex", "an adduct"], "is_a_saddle": true, "energy_kJ_per_mol": 33.0, "changing_bonds_ang": ["Si–O 2.37"]}, {"between": ["the reactants' complex", "an adduct"], "is_a_saddle": true, "energy_kJ_per_mol": 44.1, "changing_bonds_ang": ["Si–O 2.53"]}, {"between": ["intermediate 9", "a side reaction's product"], "is_a_saddle": true, "energy_kJ_per_mol": 63.7, "changing_bonds_ang": ["Si–N 2.72", "O–H 1.31", "O–H 1.12"]}]}, "starts_in_the_search": 23913, "series": ["Si–NH₂, with NH₂ or OH on the centre, in which what changes is the number of OH groups on the centre", "Si–NH₂, with NH₂ or F on the centre, in which what changes is the number of F groups on the centre", "Si–NH₂, with NH₂ or NHSiH₃ on the centre, in which what changes is the number of NHSiH₃ groups on the centre", "Si(NH₂)₃ bound to N, in which what changes is the group that leaves", "Si(NH₂)₃–NH₂ with each etchant"], "structures_ang": {"the separate cluster": ["N -1.198 -1.166 0.421", "Si 0.000 -0.001 -0.001", "N 0.064 1.573 0.702", "N -0.334 0.322 -1.661", "N 1.466 -0.730 0.536", "H -1.166 -1.616 1.333", "H -2.162 -1.032 0.125", "H -0.646 2.262 0.464", "H 0.356 1.682 1.670", "H -0.529 -0.448 -2.296", "H 0.169 1.063 -2.143", "H 2.333 -0.197 0.517", "H 1.647 -1.711 0.332"], "the reactants' complex": ["N -0.548 -1.936 -0.387", "Si 1.008 -2.192 0.491", "N 0.597 -3.046 1.867", "N 2.267 -2.865 -0.378", "N 1.492 -0.464 0.749", "O -2.876 1.713 0.688", "P -1.952 0.796 1.606", "O -2.198 -0.664 1.358", "O -2.539 1.101 3.067", "O -0.513 1.253 1.503", "O 0.407 2.883 -0.429", "O 2.027 1.025 -1.577", "O -0.293 -0.194 -2.532", "O -1.818 2.041 -1.729", "H -0.955 -2.821 -0.716", "H -1.264 -1.476 0.250", "H -0.315 -2.974 2.313", "H 1.294 -3.478 2.469", "H 2.358 -3.869 -0.516", "H 2.862 -2.329 -1.006", "H 2.260 -0.388 1.428", "H 0.707 0.152 1.109", "H -2.541 1.830 -0.251", "H 0.083 2.371 0.360", "H -2.377 2.007 3.382", "H 1.593 1.841 -1.226", "H 1.825 0.011 -0.128", "H 0.596 3.781 -0.118", "H 0.591 0.197 -2.361", "H 2.884 1.296 -1.938", "H -0.914 0.543 -2.342", "H -0.457 -1.303 -1.232", "H -1.019 2.535 -1.417", "H -2.273 2.623 -2.357"], "saddle 1": ["N 0.421 1.796 -0.434", "Si 0.130 0.452 -1.614", "N -0.745 1.135 -2.865", "N 1.591 -0.305 -1.909", "N -0.935 -0.626 -0.594", "O -0.191 -1.262 3.122", "P -0.342 0.272 2.738", "O -0.480 0.850 4.227", "O 0.920 0.779 2.075", "O -1.604 0.518 1.948", "O 0.569 -2.536 0.911", "O -0.937 -1.806 -3.261", "O 2.707 -0.911 0.905", "O -2.057 2.757 0.489", "H -0.453 2.337 -0.218", "H 1.129 2.460 -0.771", "H -0.757 2.140 -3.029", "H -1.059 0.595 -3.666", "H 2.168 -0.692 -1.161", "H -1.412 -0.149 0.203", "H -0.400 -1.411 -0.156", "H -1.644 -1.067 -1.193", "H 1.875 -0.598 -2.840", "H -0.729 1.789 4.263", "H 0.742 1.443 0.511", "H 0.667 -3.495 0.821", "H 0.062 -1.836 2.341", "H -0.492 -2.656 -3.118", "H -1.803 -2.044 -3.627", "H 1.477 -2.138 0.857", "H 3.469 -1.092 1.475", "H 2.143 -0.267 1.404", "H -1.974 2.008 1.133", "H -2.055 3.562 1.028"], "intermediate 1": ["N -0.830 -0.143 1.360", "Si -0.087 -1.279 0.275", "N 1.005 -0.403 -0.962", "N -0.205 -2.964 0.143", "N 1.469 -1.434 1.424", "O 1.573 2.215 -0.231", "P 0.492 3.208 0.120", "O 0.175 4.314 -0.826", "O 0.941 3.787 1.561", "O -0.873 2.417 0.414", "O -1.734 -2.587 -2.982", "O -1.515 -1.081 -0.875", "O -2.315 1.247 -1.611", "O 2.892 1.007 1.803", "H -0.471 -0.088 2.313", "H -0.762 1.496 0.822", "H 1.923 -0.849 -1.078", "H 1.198 0.599 -0.687", "H 0.409 -3.616 0.621", "H -0.956 -3.436 -0.352", "H 2.192 -2.048 1.031", "H 1.218 -1.845 2.330", "H 0.373 4.505 1.886", "H 2.440 1.522 1.087", "H -1.849 -0.174 1.400", "H -3.269 1.381 -1.498", "H -2.418 -3.268 -2.878", "H -1.858 -0.155 -1.150", "H -0.920 -3.081 -3.174", "H 0.587 -0.365 -1.898", "H -1.883 1.841 -0.954", "H 1.948 -0.528 1.633", "H 2.700 1.492 2.619", "H -1.588 -1.686 -1.684"], "intermediate 2": ["N -1.407 -0.445 -2.013", "Si 0.398 -0.250 -1.265", "N -0.259 1.039 -0.103", "N 0.983 0.308 -2.753", "N 0.286 -1.842 -0.586", "O -0.941 -2.260 1.854", "P -1.276 -1.024 2.805", "O -0.289 0.090 2.550", "O -1.465 -1.541 4.190", "O -2.685 -0.436 2.239", "O -3.114 1.272 0.045", "O 2.053 -0.034 -0.493", "O 3.397 2.151 -0.914", "O 2.241 -0.576 1.991", "H -2.104 -0.740 -1.319", "H -1.768 0.423 -2.425", "H -1.264 1.286 -0.215", "H -0.185 0.726 0.897", "H 1.965 0.506 -2.923", "H 0.423 0.388 -3.596", "H 1.170 -2.296 -0.355", "H -0.304 -2.520 -1.069", "H 2.815 2.889 -1.159", "H 1.331 -0.329 2.314", "H 0.277 1.911 -0.176", "H -1.432 -1.147 -2.762", "H -0.517 -2.020 0.972", "H -3.460 2.119 0.362", "H 2.172 -0.253 0.508", "H -3.046 0.710 0.846", "H -3.448 -1.008 2.429", "H 4.026 2.077 -1.650", "H 2.856 0.013 2.455", "H 2.572 0.815 -0.682"], "saddle 2": ["N -0.159 0.046 -1.522", "Si -1.218 -0.990 -0.418", "N 0.172 -2.336 -0.384", "N -2.344 -2.054 -1.081", "N -0.922 -0.718 1.331", "O 1.203 0.458 1.972", "P 2.235 0.573 0.802", "O 2.554 -0.799 0.234", "O 3.517 1.163 1.589", "O 1.762 1.564 -0.240", "O -0.263 2.752 2.295", "O -2.400 0.412 -0.469", "O 2.342 -1.131 -2.465", "O -1.752 2.685 0.120", "H 0.542 -0.485 -2.077", "H 0.444 0.758 -1.016", "H 1.086 -1.939 -0.079", "H -0.049 -3.109 0.254", "H -2.168 -3.042 -1.238", "H -3.284 -1.777 -1.351", "H -0.854 -1.592 1.864", "H -1.654 -0.161 1.781", "H 4.271 1.354 1.007", "H -1.183 2.707 0.953", "H -0.733 0.573 -2.190", "H 2.831 -0.465 -2.971", "H -0.781 2.665 3.110", "H -3.292 0.260 -0.112", "H 0.315 1.949 2.263", "H 0.334 -2.766 -1.302", "H 2.580 -0.966 -1.518", "H 0.176 -0.117 1.642", "H -1.213 3.075 -0.587", "H -2.096 1.454 -0.198"], "intermediate 3": ["N -1.773 0.306 1.097", "Si -0.033 0.018 1.896", "N -0.698 0.011 3.452", "N 0.487 1.651 1.163", "N 1.765 -0.186 2.638", "O 0.720 1.520 -1.566", "P -0.467 1.180 -2.433", "O -0.946 2.564 -3.086", "O -1.623 0.495 -1.746", "O -0.013 0.350 -3.711", "O 2.381 -0.649 -0.996", "O 0.326 -1.247 0.905", "O -1.198 -2.097 -1.143", "O 0.932 -1.994 -2.963", "H -2.389 -0.500 1.251", "H -1.737 0.446 0.063", "H -0.160 -0.118 4.304", "H -1.694 0.089 3.642", "H -0.188 2.399 1.369", "H 1.393 2.006 1.488", "H 2.495 -0.162 1.917", "H 2.019 0.520 3.339", "H 0.556 1.606 0.104", "H -1.775 2.501 -3.590", "H -2.269 1.116 1.487", "H 1.823 -0.998 -0.272", "H 1.906 0.177 -1.246", "H 1.860 -1.099 3.098", "H 1.580 -1.632 -2.312", "H -0.311 -1.593 0.226", "H -1.494 -1.202 -1.452", "H -1.998 -2.634 -1.038", "H 0.179 -2.272 -2.397", "H 0.343 -0.572 -3.488"], "saddle 3": ["N 0.056 -1.658 2.592", "Si 0.108 -0.326 1.217", "N -1.783 0.019 1.435", "N 0.505 1.033 2.227", "N 1.982 -0.664 0.903", "O -2.368 1.191 -1.142", "P -0.970 1.564 -1.545", "O -0.556 0.889 -2.922", "O -1.020 3.126 -1.904", "O 0.100 1.292 -0.506", "O -2.675 -1.536 -1.240", "O -0.188 -1.385 -0.061", "O 2.659 1.068 -1.353", "O 1.084 -1.111 -2.479", "H 0.958 -1.771 3.069", "H -0.207 -2.584 2.237", "H -2.349 -0.837 1.465", "H -2.013 0.548 2.282", "H 1.421 1.463 2.112", "H -0.178 1.783 2.313", "H 2.574 -0.475 1.719", "H 2.155 -1.636 0.628", "H -0.171 3.496 -2.200", "H 0.074 0.103 -2.816", "H -0.612 -1.424 3.337", "H 2.352 -0.076 0.132", "H -2.589 -1.901 -2.133", "H -1.095 -1.483 -0.439", "H -2.708 -0.557 -1.361", "H -2.141 0.563 0.625", "H 3.250 1.821 -1.210", "H 1.753 1.374 -1.107", "H 1.890 -0.600 -2.283", "H 0.702 -1.309 -1.588"], "intermediate 4": ["N 0.314 1.814 1.726", "Si 0.985 0.202 0.809", "N 2.157 1.364 -0.240", "N 1.580 -1.272 -0.075", "N -0.315 -0.896 1.750", "O -2.662 1.366 -0.068", "P -1.713 0.565 -0.888", "O -1.714 1.097 -2.372", "O -0.241 0.586 -0.437", "O -2.169 -0.949 -0.916", "O -2.438 0.950 2.611", "O 2.100 0.148 2.131", "O -0.149 -0.391 -3.850", "O -0.125 -2.241 -1.847", "H 1.045 2.237 2.305", "H -0.016 2.532 1.074", "H 2.088 1.156 -1.242", "H 3.138 1.240 0.028", "H 1.793 -2.045 0.560", "H 0.573 -1.904 -1.149", "H 0.133 -1.397 2.522", "H -0.727 -1.605 1.136", "H 2.440 -1.124 -0.607", "H -1.123 0.565 -3.003", "H -1.110 -0.374 2.160", "H -3.217 0.532 3.007", "H -0.480 1.630 2.351", "H 2.720 -0.593 2.094", "H -2.667 1.111 1.662", "H 1.962 2.367 -0.154", "H -0.572 -0.724 -4.657", "H -0.085 -1.172 -3.244", "H -0.053 -3.206 -1.889", "H -1.454 -1.568 -1.288"], "saddle 4": ["N 1.753 0.645 0.307", "Si 0.092 0.576 -0.484", "N 0.703 1.560 -2.085", "N -1.681 0.603 -1.302", "N -0.353 2.334 0.280", "O -2.496 -1.421 2.120", "P -1.154 -1.477 1.478", "O -1.191 -2.413 0.193", "O -0.650 -0.096 0.973", "O -0.075 -2.034 2.459", "O 2.198 -1.438 1.655", "O 0.360 -0.928 -1.274", "O -3.853 0.545 0.688", "O 2.678 -2.364 -0.848", "H 1.904 1.442 0.930", "H 2.005 -0.434 1.061", "H 0.673 0.941 -2.902", "H 0.158 2.393 -2.336", "H -2.442 0.637 -0.595", "H -1.829 -0.257 -1.839", "H -1.236 2.743 -0.044", "H -0.445 2.248 1.298", "H -1.863 1.372 -1.955", "H 0.365 3.049 0.116", "H 2.466 -3.302 -0.971", "H 0.933 -1.811 2.167", "H 1.675 1.879 -2.009", "H 1.238 -1.369 -1.179", "H 2.855 -1.265 2.345", "H -0.588 -2.032 -0.521", "H -3.454 -0.137 1.279", "H 2.528 0.674 -0.361", "H 2.624 -2.208 0.127", "H -3.901 1.346 1.231"], "intermediate 5": ["N 1.556 1.718 0.646", "Si -0.287 1.337 0.120", "N -2.097 0.911 -0.429", "N -0.424 0.204 1.666", "N -0.013 2.438 -1.462", "O 0.941 -1.933 -2.233", "P 1.351 -0.583 -1.706", "O 2.589 -0.748 -0.679", "O 0.179 -0.064 -0.784", "O 1.752 0.481 -2.686", "O -2.354 -1.753 0.666", "O -0.811 2.662 1.064", "O 1.567 -2.070 1.422", "O -0.260 -3.273 -0.238", "H 1.629 1.851 1.660", "H 0.922 -2.652 0.950", "H -2.360 -0.046 -0.127", "H -2.216 0.912 -1.447", "H -0.509 0.733 2.539", "H 0.381 -0.435 1.757", "H -0.865 2.618 -2.002", "H 0.152 -2.860 -1.048", "H -1.238 -0.428 1.613", "H -1.255 3.393 0.614", "H 2.219 0.973 0.392", "H 1.923 2.585 0.240", "H -1.678 -2.385 0.318", "H 0.375 3.363 -1.248", "H 0.650 1.963 -2.105", "H -2.797 1.553 -0.046", "H -3.135 -2.282 0.885", "H 2.090 -2.654 1.991", "H 2.343 -1.306 0.112", "H -0.318 -4.224 -0.414"], "saddle 5": ["N -0.884 1.106 0.518", "Si -0.783 -0.678 -0.041", "N -2.128 -0.276 -1.352", "N 0.342 -0.985 1.473", "N -2.770 -0.217 2.354", "O 2.834 -0.578 -1.852", "P 1.523 0.304 -1.760", "O 1.110 0.664 -3.154", "O 0.440 -0.723 -1.147", "O 1.669 1.436 -0.772", "O -1.303 1.920 -2.989", "O 2.614 0.819 1.637", "O 3.823 -1.316 0.475", "O -1.475 -2.132 0.306", "H -1.112 1.164 1.518", "H 0.040 1.543 0.327", "H -3.059 -0.112 -0.949", "H -2.239 -1.054 -2.013", "H 0.801 -1.898 1.379", "H 1.101 -0.295 1.630", "H -3.607 -0.314 1.773", "H -2.656 -1.111 2.835", "H -0.206 -1.031 2.340", "H 2.910 1.554 2.192", "H -3.006 0.469 3.076", "H -1.749 1.953 -3.848", "H -1.900 0.558 -1.942", "H 3.543 -0.552 1.036", "H -2.238 -2.448 -0.199", "H 3.230 -0.867 -0.969", "H 2.339 1.201 0.761", "H -1.582 1.686 0.038", "H 4.792 -1.308 0.487", "H -0.414 1.519 -3.167"], "the products' complex": ["N 0.203 1.089 2.021", "Si -0.860 0.162 0.671", "N -1.855 -0.802 -0.690", "N -1.835 1.567 0.438", "N -0.524 2.752 -1.920", "O 1.462 -0.697 -2.462", "P 1.519 -0.929 -0.980", "O 2.855 -0.803 -0.301", "O 0.516 0.092 -0.272", "O 0.879 -2.367 -0.700", "O -0.851 0.350 -3.278", "O -1.203 -1.093 1.700", "O 1.350 -3.229 1.769", "O 2.441 -0.776 2.354", "H -0.309 1.326 2.877", "H 0.586 1.968 1.657", "H -1.770 -0.368 -1.623", "H -1.481 -1.752 -0.786", "H -0.977 2.484 -1.013", "H -2.757 1.480 0.013", "H 0.471 2.946 -1.767", "H -0.631 1.937 -2.573", "H -1.860 2.292 1.153", "H -0.975 3.586 -2.310", "H 2.726 -0.733 1.400", "H -0.999 0.231 -4.227", "H -2.853 -0.901 -0.479", "H 0.513 -3.361 2.240", "H 0.022 -0.085 -3.070", "H -0.842 -1.085 2.598", "H 1.039 -2.721 0.228", "H 1.019 0.512 2.296", "H 3.245 -0.671 2.884", "H 1.735 -2.402 2.150"], "saddle 6": ["N -0.993 -2.636 2.083", "Si -0.713 -0.960 1.397", "N -1.766 -1.113 -0.067", "N -1.299 0.169 2.477", "N 0.912 -0.965 0.950", "O -1.391 0.808 -1.891", "P -0.137 1.587 -1.571", "O -0.306 3.050 -2.159", "O 1.094 1.024 -2.430", "O 0.226 1.604 -0.106", "O -0.770 -3.823 -0.481", "O 1.463 -1.565 -1.832", "O 2.201 3.209 0.736", "O 1.644 4.688 -1.482", "H -1.946 -2.768 2.453", "H -0.353 -2.861 2.858", "H -2.769 -1.106 0.166", "H -1.575 -2.011 -0.551", "H -0.793 1.032 2.663", "H -2.277 0.222 2.758", "H 1.576 -1.497 1.514", "H 1.286 -0.051 0.682", "H -1.625 -0.327 -0.792", "H 0.427 3.700 -1.915", "H 1.271 0.055 -2.249", "H -1.272 -4.603 -0.766", "H -0.855 -3.351 1.335", "H 0.118 -3.939 -0.855", "H 1.238 -1.532 -0.873", "H 0.749 -2.083 -2.237", "H 1.925 3.612 1.573", "H 1.465 2.585 0.488", "H 1.917 4.273 -0.623", "H 1.329 5.575 -1.253"], "intermediate 6": ["N -1.360 -2.119 -0.462", "Si -1.220 -0.172 -0.302", "N -2.015 0.043 -1.827", "N -0.983 1.759 -0.148", "N -1.893 -0.231 1.285", "O 0.447 -0.389 -0.369", "P 1.923 -0.111 -0.779", "O 2.856 -1.044 -0.097", "O 2.038 -0.237 -2.329", "O 2.198 1.407 -0.470", "O 0.035 0.563 -3.704", "O 0.415 -0.150 3.059", "O 1.985 -2.244 2.188", "O 1.281 2.072 1.855", "H -0.389 -0.249 2.495", "H -2.324 -2.471 -0.444", "H -2.544 -0.732 -2.225", "H -2.540 0.904 -1.981", "H -0.381 2.021 0.646", "H -1.870 2.260 -0.025", "H -2.318 0.604 1.684", "H -2.413 -1.053 1.589", "H 2.755 -2.448 2.740", "H -0.538 2.163 -0.980", "H -0.940 -2.458 -1.334", "H -0.730 0.385 -3.089", "H 0.028 1.522 -3.851", "H 2.356 -1.843 1.363", "H 1.262 0.135 -2.893", "H 0.992 -0.911 2.805", "H 1.765 2.661 2.454", "H -0.858 -2.594 0.295", "H 1.944 1.698 0.472", "H 1.036 1.257 2.381"], "saddle 7": ["N -1.507 -1.175 0.505", "Si -0.225 -0.716 -0.893", "N 0.653 -2.175 -0.621", "N 1.091 -0.169 -2.247", "N -1.526 -0.415 -2.022", "O 0.203 0.662 -0.050", "P 0.642 1.176 1.391", "O 2.225 1.008 1.405", "O 0.006 0.302 2.441", "O 0.342 2.650 1.437", "O 2.776 -1.573 1.288", "O 1.202 -1.852 3.542", "O -2.451 2.074 -1.595", "O -0.808 3.593 -0.671", "H 1.600 -1.597 4.388", "H -2.329 -0.562 0.487", "H 1.263 -2.544 -1.349", "H 0.212 -2.949 -0.127", "H 2.035 -0.127 -1.849", "H 0.893 0.772 -2.603", "H -2.383 -0.955 -1.892", "H -1.301 -0.429 -3.018", "H -2.075 1.126 -1.752", "H 1.142 -0.787 -3.065", "H -1.859 -2.137 0.474", "H 2.344 -1.809 2.144", "H 2.100 -1.826 0.613", "H 2.516 0.041 1.364", "H -1.071 -1.015 1.428", "H 0.751 -1.033 3.207", "H -1.658 2.792 -1.119", "H -3.198 1.980 -0.978", "H -0.364 3.239 0.177", "H -1.239 4.432 -0.438"], "intermediate 7": ["N 1.819 0.131 1.596", "Si 1.165 -0.551 -0.107", "N 2.431 -1.667 -0.171", "N 1.396 1.166 -0.800", "N 0.469 -1.144 -1.786", "O -0.304 -0.758 0.610", "P -1.866 -0.516 0.797", "O -2.281 0.650 -0.070", "O -1.974 -0.117 2.336", "O -2.585 -1.812 0.597", "O -0.259 1.911 2.701", "O -1.217 -3.431 -1.147", "O -1.574 0.704 -2.678", "O -0.697 2.776 0.179", "H 2.765 0.528 1.572", "H 1.848 -0.631 2.282", "H -0.288 2.516 3.457", "H 3.133 -1.780 0.555", "H 0.647 1.831 -0.471", "H 2.290 1.588 -0.520", "H 1.179 -1.274 -2.514", "H -0.253 -0.509 -2.185", "H -0.013 -2.057 -1.653", "H -1.010 3.592 -0.240", "H -1.936 0.691 -1.756", "H -1.398 0.666 2.572", "H -0.418 2.457 1.893", "H 1.193 0.845 2.010", "H -1.739 -2.913 -0.485", "H -0.797 -4.139 -0.637", "H 2.555 -2.337 -0.926", "H 1.377 1.208 -1.825", "H -2.259 0.292 -3.225", "H -1.402 2.086 0.042"], "saddle 8": ["N -1.966 -1.616 -0.935", "Si -0.652 -0.514 -0.745", "N 0.500 -1.937 -0.157", "N -1.812 0.972 -1.212", "N 0.095 -0.468 -2.470", "O 0.480 0.538 -0.064", "P 0.655 1.969 0.616", "O 2.125 1.893 1.215", "O -0.373 2.091 1.715", "O 0.650 3.032 -0.446", "O 0.919 2.200 -2.992", "O -1.470 -0.261 1.493", "O 2.430 0.074 3.097", "O 0.404 -1.743 2.784", "H -2.430 -0.340 1.594", "H -2.926 -1.280 -0.957", "H 0.449 -2.067 0.868", "H 1.485 -1.727 -0.352", "H -2.410 1.242 -0.423", "H -1.301 1.820 -1.484", "H -0.589 -0.746 -3.183", "H 0.894 -1.101 -2.592", "H 3.263 -0.408 2.987", "H 2.244 1.197 1.935", "H 0.298 -2.846 -0.587", "H -1.940 -2.524 -0.477", "H 0.444 0.488 -2.725", "H 1.843 2.293 -3.266", "H -1.209 0.673 1.746", "H 0.883 2.555 -2.063", "H -2.447 0.752 -1.988", "H 1.719 -0.611 3.021", "H -0.413 -1.243 2.552", "H 0.158 -2.355 3.494"], "intermediate 8": ["N 1.156 1.234 -0.403", "Si -0.578 0.901 -0.056", "N -0.642 2.309 1.335", "N -1.132 2.225 -1.365", "N -2.456 0.623 0.418", "O 0.377 -2.541 -1.382", "P 0.067 -1.271 -2.169", "O -0.617 -1.487 -3.483", "O -0.819 -0.326 -1.250", "O 1.414 -0.445 -2.375", "O -1.038 -2.653 0.846", "O -0.198 -0.286 1.263", "O 2.616 -2.639 0.091", "O 2.243 -0.681 1.873", "H 1.811 1.000 0.345", "H 1.479 0.272 -1.615", "H 0.082 3.020 1.186", "H -1.528 2.821 1.427", "H -2.069 2.050 -1.744", "H -1.126 3.203 -1.055", "H -2.857 -0.122 -0.161", "H -2.568 0.325 1.394", "H -0.504 2.180 -2.176", "H -3.066 1.440 0.302", "H 2.371 -1.033 2.767", "H -0.525 -2.750 -0.010", "H -0.452 1.905 2.259", "H 0.779 -0.408 1.565", "H -0.654 -3.297 1.460", "H -0.572 -1.242 1.153", "H 3.366 -2.491 -0.504", "H 1.376 2.190 -0.689", "H 2.459 -1.430 1.245", "H 1.807 -2.594 -0.491"], "saddle 9": ["N 1.849 1.423 0.720", "Si 0.392 0.441 0.328", "N -0.736 1.295 1.692", "N 0.928 -0.967 1.546", "N -0.210 1.825 -0.906", "O -2.954 -0.567 -1.713", "P -1.717 -1.241 -1.216", "O -2.131 -2.666 -0.650", "O -1.074 -0.482 -0.009", "O -0.586 -1.417 -2.255", "O -3.071 1.800 -0.283", "O -0.047 -3.668 0.673", "O 3.274 1.197 -1.605", "O 1.206 -0.461 -0.991", "H 1.676 2.411 0.911", "H 2.904 1.404 -0.690", "H -0.981 0.669 2.466", "H -1.636 1.587 1.285", "H 0.683 -0.818 2.530", "H 1.944 -1.100 1.528", "H 0.247 2.732 -0.767", "H -1.230 1.991 -0.839", "H 0.521 -1.877 1.274", "H -0.021 1.564 -1.878", "H -1.382 -3.127 -0.174", "H 1.984 -0.018 -1.410", "H -0.309 2.124 2.117", "H -0.247 -4.312 1.370", "H 0.607 -4.106 0.104", "H -3.716 2.432 -0.632", "H 0.425 -0.969 -1.741", "H 2.425 1.085 1.492", "H -3.176 0.980 -0.825", "H 4.160 0.837 -1.452"], "intermediate 9": ["N 1.808 0.562 0.226", "Si 0.536 0.436 1.429", "N -0.013 2.284 1.030", "N 0.696 0.836 3.084", "N 1.059 -1.414 1.808", "O -1.551 -2.461 -0.106", "P -0.738 -2.990 -1.331", "O 0.752 -3.014 -0.744", "O -1.238 -4.296 -1.804", "O -0.740 -1.923 -2.477", "O -0.880 2.413 -1.851", "O -0.912 -0.170 0.832", "O -2.822 1.338 -0.285", "O 0.684 0.196 -2.240", "H 2.580 -0.103 0.290", "H 1.136 0.282 -1.338", "H 0.712 2.963 1.287", "H -0.227 2.444 0.033", "H 0.525 1.761 3.467", "H 0.989 0.181 3.802", "H 1.983 -1.483 2.247", "H 1.089 -1.996 0.958", "H -0.319 1.665 -2.165", "H 1.450 -3.238 -1.385", "H -0.854 2.556 1.550", "H 2.214 1.486 0.079", "H 0.399 -1.871 2.444", "H -0.943 3.039 -2.588", "H -1.617 0.425 0.458", "H -1.278 -1.549 0.276", "H -3.437 0.758 -0.759", "H -2.267 1.762 -0.984", "H -0.168 -1.081 -2.347", "H 1.395 0.202 -2.900"], "intermediate 10": ["N 1.510 2.360 -1.197", "Si 0.871 0.531 -1.477", "N 2.105 -0.026 -0.201", "N 0.281 -1.307 -1.645", "N 1.327 0.590 -3.104", "O -1.404 0.281 3.348", "P -0.011 0.896 2.852", "O 0.811 -0.199 2.195", "O -0.398 1.979 1.731", "O 0.587 1.627 4.005", "O -2.613 -1.402 1.628", "O -0.539 0.999 -0.762", "O -2.775 -0.374 -0.893", "O -0.198 -2.364 1.013", "H 2.486 2.521 -1.471", "H 0.944 3.020 -1.742", "H 2.466 -0.974 -0.361", "H 1.651 -0.044 0.761", "H -0.575 -1.372 -2.207", "H 0.065 -1.753 -0.730", "H -1.871 -0.320 2.704", "H 1.727 1.408 -3.556", "H -2.867 -0.744 0.019", "H 0.215 -1.623 1.535", "H 2.934 0.574 -0.124", "H 1.424 2.665 -0.220", "H 1.200 -0.178 -3.756", "H -0.515 1.607 0.816", "H -1.379 0.451 -0.829", "H -3.277 -1.994 2.013", "H 0.969 -1.912 -2.108", "H -3.529 0.224 -1.007", "H 0.195 -3.185 1.344", "H -1.817 -1.960 1.427"], "intermediate 11": ["N 0.292 -0.041 2.048", "Si 1.054 -0.627 0.461", "N 1.824 1.117 0.176", "N 0.170 -2.333 0.754", "N 2.577 -1.354 0.488", "O -0.053 0.694 -3.077", "P -0.800 0.636 -1.670", "O -2.162 0.057 -1.901", "O 0.065 -0.437 -0.852", "O -0.702 1.959 -0.957", "O -2.567 2.507 0.914", "O -2.438 -0.002 2.025", "O 2.569 1.163 -2.680", "O -2.650 -1.831 -0.020", "H -0.777 -0.038 2.032", "H 0.566 0.906 2.333", "H 2.479 1.430 0.899", "H 1.079 1.825 0.081", "H 0.348 -2.773 1.663", "H -0.855 -2.253 0.633", "H 3.127 0.452 -3.034", "H 3.449 -0.845 0.371", "H 0.472 -3.011 0.046", "H 2.733 -2.350 0.618", "H 0.555 -0.651 2.833", "H -1.904 2.343 0.192", "H -3.383 2.758 0.456", "H -2.603 0.884 1.619", "H -2.642 -0.660 1.320", "H 2.323 1.141 -0.730", "H 2.933 1.980 -3.056", "H 0.917 0.914 -3.003", "H -3.443 -2.358 -0.197", "H -2.551 -1.203 -0.783"], "saddle 10": ["N -0.219 0.052 -1.493", "Si -1.265 -0.932 -0.518", "N 0.145 -2.293 -0.400", "N -2.418 -2.101 -0.945", "N -1.039 -0.720 1.338", "O 1.395 0.542 2.051", "P 2.324 0.537 0.861", "O 2.621 -0.813 0.265", "O 3.658 1.288 1.328", "O 1.754 1.512 -0.267", "O -0.312 2.626 2.222", "O -2.476 0.413 -0.507", "O 2.552 -1.160 -2.466", "O -1.814 2.650 0.112", "H 0.508 -0.415 -2.042", "H 0.968 1.074 -0.727", "H 1.053 -1.894 -0.094", "H -0.077 -3.063 0.240", "H -2.212 -3.086 -1.083", "H -3.370 -1.865 -1.210", "H -1.083 -1.616 1.838", "H -1.769 -0.128 1.748", "H 4.382 1.259 0.679", "H -1.217 2.626 0.939", "H -0.686 0.743 -2.080", "H 3.019 -0.429 -2.897", "H -0.828 2.505 3.034", "H -3.349 0.237 -0.119", "H 0.338 1.874 2.203", "H 0.318 -2.726 -1.314", "H 2.657 -0.990 -1.499", "H -0.127 -0.279 1.614", "H -1.288 3.046 -0.603", "H -2.145 1.527 -0.207"]}, "run_times": ["search by a learned potential (OrbMol-v2) plus a model of solvation, 3 runs (34 atoms): 849 to 1,070 s each on 32 vCPUs (AMD EPYC).", "convergence of saddles, with the descents to their ends, by B3LYP-D4 in C-PCM water, in PySCF, 52 runs (34 atoms): 108 to 1,833 s each on 16 vCPUs (AMD EPYC, Intel Xeon).", "relaxation of the lowest candidates by B3LYP-D4 in C-PCM water, in PySCF, 20 runs (34 atoms): 101 to 963 s each on 16 vCPUs (AMD EPYC, Intel Xeon).", "vibrations by B3LYP-D4 in C-PCM water, in PySCF, 24 runs (34 atoms): 812 to 2,478 s each on 32 vCPUs (AMD EPYC, Intel Xeon).", "def2-TZVPD single points in PySCF, in four functionals in SMD water, and in ωB97M-V also in C-PCM and a vacuum, 33 runs (34 atoms): 798 to 1,475 s each on 8 vCPUs (AMD EPYC, Intel Xeon).", "search by a learned potential (OrbMol-v2) plus a model of solvation, 6 runs (13 to 21 atoms): 94 to 1,065 s each on 16 vCPUs (AMD EPYC, Intel Xeon).", "relaxation of the lowest candidates by B3LYP-D4 in C-PCM water, in PySCF, 3 runs (4 to 13 atoms): 19 to 85 s each on 4 vCPUs (AMD EPYC, Intel Xeon).", "vibrations by B3LYP-D4 in C-PCM water, in PySCF, 3 runs (4 to 13 atoms): 12 to 189 s each on 4 vCPUs (AMD EPYC).", "relaxation of the lowest candidates by B3LYP-D4 in C-PCM water, in PySCF, 3 runs (17 to 21 atoms): 169 to 338 s each on 8 vCPUs (AMD EPYC, Intel Xeon).", "vibrations by B3LYP-D4 in C-PCM water, in PySCF, 3 runs (17 to 21 atoms): 262 to 357 s each on 16 vCPUs (AMD EPYC, Intel Xeon).", "def2-TZVPD single points in PySCF, in four functionals in SMD water, and in ωB97M-V also in C-PCM and a vacuum, 6 runs (4 to 21 atoms): 14 to 501 s each on 4 vCPUs (AMD EPYC, Intel Xeon).", "search by a learned potential (OrbMol-v2) plus a model of solvation, 2 runs (4 to 8 atoms): 14 to 161 s each on 4 vCPUs (AMD EPYC)."]}